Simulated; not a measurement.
{"formula": "Ag4MnCl7", "space_group": "P1", "property": "relaxed structure and formation energy", "method": {"name": "r²SCAN+U (U = 1.7 eV on Mn)", "program": "dft", "known_error": "On oxides and halides with a U in our tests, it missed measured formation enthalpies by 0.03 eV per atom and volumes by 1% on average. Its competing phases and elements may have used any of our builds. Put on one zero, their energies agreed within 0.13 meV per atom in nine of ten, but about one magnetic run in fifty ended in another state."}, "notes": ["A learned potential took the relaxation's first steps, and DFT finished it. No distortion of lower symmetry was looked for, except any that an order of spins or orbitals brings, so the crystal may be unstable against one.", "The hull is built from a list of measured and predicted phases of these elements, in the same method. Most of those were relaxed by a learned potential and then loosely by DFT, which in a few left the potential's cell as it was.", "The energies of the metals with a U, and of O₂, F₂ and Cl₂, each have a shift that is fitted to measured formation enthalpies.", "The states at the Fermi level are averaged over about 0.1 eV.", "A label such as Ag1 counts that element's sites, in the structure's order.", "The formation energy is relative to fcc Ag, Mn's fitted energy and Cl₂'s fitted energy.", "Our list of phases has no other structure of this formula, so none was compared.", "r²SCAN+U can choose the wrong magnetic order, or give one to a crystal that really has none."], "caution": "Some of these results are doubtful; see the notes after them.", "structure": {"cell": {"a": 3.713, "b": 6.531, "c": 11.716, "alpha": 77.83, "beta": 84.14, "gamma": 74.25}, "sites": [["Ag", "1a", 0, 0, 0], ["Ag", "1a", 0.0338, 0.3917, 0.2276], ["Ag", "1a", 0.452, 0.2815, 0.5737], ["Ag", "1a", 0.7196, 0.8326, 0.4069], ["Mn", "1a", 0.7244, 0.604, 0.8408], ["Cl", "1a", 0.0863, 0.0684, 0.4815], ["Cl", "1a", 0.1145, 0.88, 0.7864], ["Cl", "1a", 0.3351, 0.3215, 0.8934], ["Cl", "1a", 0.3567, 0.5885, 0.3403], ["Cl", "1a", 0.6446, 0.6812, 0.0447], ["Cl", "1a", 0.6834, 0.1238, 0.191], ["Cl", "1a", 0.8153, 0.5262, 0.6316]], "relaxed_in": "r²SCAN+U (U = 1.7 eV on Mn)", "before_relaxation": {"source": "a calculated one from the Alexandria database", "space_group": "Cm", "cell": {"a": 13.278, "b": 3.73, "c": 12.853, "beta": 115.73}, "sites": [["Ag", "2a", 0, 0, 0], ["Ag", "2a", 0.1257, 0, 0.3908], ["Ag", "2a", 0.3157, 0, 0.1877], ["Ag", "2a", 0.6885, 0, 0.8417], ["Mn", "2a", 0.9152, 0, 0.5388], ["Cl", "2a", 0.0366, 0, 0.735], ["Cl", "2a", 0.3055, 0, 0.5775], ["Cl", "2a", 0.3427, 0, 0.8978], ["Cl", "2a", 0.5241, 0, 0.5031], ["Cl", "2a", 0.6555, 0, 0.0399], ["Cl", "2a", 0.7848, 0, 0.345], ["Cl", "2a", 0.967, 0, 0.1968]]}}, "values": {"formation_energy_eV_per_atom": -0.849, "energy_above_hull_meV_per_atom": 23, "band_gap_eV": 0.0, "states_at_fermi_level_per_eV_per_atom": 0.5, "unenhanced_sommerfeld_coefficient_mJ_per_K2_per_mol_of_atoms": 1.18, "density_g_per_cm3": 4.57, "volume_Å3_per_atom": 22.25, "magnetic_order": "antiferromagnetic", "kind_of_order_is_decided_in_this_method": false, "net_moment_μB_per_formula_unit": 0.0, "dimensions_of_bonding": 3, "is_polar": true, "nearest_neighbours_Å": {"Mn–Cl": 2.52, "Ag–Cl": 2.57}, "neighbours": {"Ag1": "6 Cl at 2.60 to 2.96 Å [AgCl₆ octahedron, uneven bonds, angles 81 to 111°]", "Ag2": "6 Cl (5 at 2.57 to 2.83 and 1 at 3.26 Å) [1 more Cl at 3.60 Å]", "Ag3": "5 Cl (4 at 2.58 to 2.64 and 1 at 3.02 Å) [AgCl₅ square pyramid; 1 more Cl at 3.61 Å]", "Ag4": "6 Cl at 2.62 to 2.94 Å [AgCl₆ octahedron, uneven bonds, angles 86 to 95°]", "Mn": "6 Cl at 2.52 to 2.58 Å [MnCl₆ octahedron, angles 86 to 94°]", "Cl1": "5 Ag (4 at 2.62 to 2.64 and 1 at 3.26 Å)", "Cl2": "2 Mn at 2.53 and 2.55 Å and 1 Ag at 2.74 Å", "Cl3": "2 Mn at 2.54 and 2.58 Å and 2 Ag at 2.74 and 2.96 Å", "Cl4": "5 Ag at 2.59 to 3.02 Å", "Cl5": "1 Mn at 2.52 Å and 3 Ag (1 at 2.69, 1 at 2.73 and 1 at 2.77 Å)", "Cl6": "4 Ag at 2.57 to 2.82 Å", "Cl7": "1 Mn at 2.58 Å and 3 Ag (2 at 2.58 and 1 at 2.94 Å)"}, "shortest_distances_of_other_pairs_Å": {"Ag–Ag": 3.71, "Mn–Mn": 3.71, "Ag–Mn": 3.83}, "lowest_mixture_of_other_formulas": [{"formula": "Ag3Cl4", "space_group": "P-1", "share_of_atoms": 0.583, "formation_energy_eV_per_atom": -0.613, "structure_is_by_analogy": true}, {"formula": "MnCl2", "space_group": "R-3m", "share_of_atoms": 0.25, "formation_energy_eV_per_atom": -1.637, "structure_is_from": "the Materials Project"}, {"formula": "AgCl", "space_group": "Fm-3m", "share_of_atoms": 0.167, "formation_energy_eV_per_atom": -0.63, "structure_is_from": "the Materials Project"}], "energy_above_that_mixture_meV_per_atom": 23}, "notes_on_the_results": {"notes": ["The crystal's relaxation began in space group Cm with 12 atoms in the primitive cell, and didn't keep that symmetry.", "Through its 5 to 6 Cl, each Ag shares edges with 2 to 8 Ag and 0 to 3 Mn, and corners with 2 to 6 Ag (Ag–Cl–Ag 103 to 175°) and 1 to 2 Mn. Through its 6 Cl, Mn shares edges with 3 Ag and 2 Mn, and corners with 6 Ag.", "The magnetic order is undecided, since the lowest states are too close to rank with confidence.", "Occupations of the d shells' natural orbitals, out of 1 for each spin, with U = 1.7 eV on Mn: Mn, majority 1.00 × 3, 0.99, 0.98 and minority 0.10, 0.09, 0.03, 0.02 × 2.", "The electrons with a U may settle in several states, and this is the lowest that a search found in this cell.", "Its Fermi level lies about 0.2 eV below a gap of about 2.5 eV, with 2 holes between them for every 24 atoms.", "The crystal comes out as a metal with its U, which suits insulators: a U favours moments, and an order of charges or orbitals that would open a gap can be missed."]}, "run_times": {"relaxation_and_ground_state": ["The learned potential PET-OMat, first guess at the structure, which DFT may not use (12 atoms): 10 s on 4 vCPUs (AMD EPYC).", "r²SCAN+U single point, 20 runs (12 atoms, spin-polarised): from 39 s (36 k-points) to 63 s (80 k-points, light settings) on 4 vCPUs (Intel Xeon), summing to 18 min.", "r²SCAN+U single point, 32 runs (spin-polarised): from 13 s (24 atoms, 12 k-points, light settings) to 14 min (48 atoms, 128 k-points) on 16 vCPUs (Intel Xeon), summing to 48 min.", "r²SCAN+U search for the lowest filling of the orbitals, 3 runs (spin-polarised, light settings): from 33 s (12 atoms, 15 k-points) to 40 s (24 atoms, 6 k-points) on 4 vCPUs (Intel Xeon), summing to 1.8 min.", "r²SCAN+U relaxation, 8 runs (spin-polarised): from 40 s (12 atoms, 150 k-points, 2 steps) to 14 min (24 atoms, 80 k-points, 12 steps) on 16 vCPUs (Intel Xeon), summing to 25 min.", "r²SCAN+U single point with band energies (24 atoms, 192 k-points, bands at 234 k-points, spin-polarised): 5.8 min on 16 vCPUs (Intel Xeon).", "Together these used 23 vCPU-hours."]}}